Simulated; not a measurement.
{"formula": "CsLi2AcBi2", "space_group": "P-3m1", "property": "refractive index and optical absorption", "method": {"name": "r²SCAN with spin–orbit coupling, by independent particles, with the shift that would give HSE06's gap without the coupling, and without excitons, local fields or phonons", "program": "dft", "known_error": "In our tests it missed 15 measured gaps of compounds of Tl, Pb or Bi by 0.4 eV on average, mostly too low, and eight refractive indices were 4% too high."}, "notes": ["Each transition is smeared by 0.1 eV, which limits how well an onset is placed.", "The remaining notes are on the crystal's structure and ground state.", "The ground state's two gaps alone don't show whether spin–orbit coupling has inverted the bands.", "Without spin–orbit coupling, the gap in r²SCAN+rVV10 of a compound of Pb, Bi or Po can be far wider than the real one, as it is in PbTe and Bi₂Te₃.", "With spin–orbit coupling a gap in r²SCAN+rVV10 is usually too narrow, unless the bands are inverted, so it needn't be nearer the real one than the gap without."], "values": {"refractive_index_at_long_wavelengths": 3.25, "electronic_permittivity": 10.5, "refractive_index_at_589_nm": 3.18, "refractive_index_at_589_nm_by_polarisation": {"across c": 3.22, "along c": 3.15}, "birefringence_at_long_wavelengths": 0.101, "birefringence_at_589_nm": 0.07, "abbe_number": null, "onset_of_direct_absorption_at_1_per_μm_eV": 0.91, "onset_above_band_gap_eV": 0.34, "onset_of_direct_absorption_at_10_per_μm_eV": 1.39, "direct_absorption_at_589_nm_per_μm": 29, "efficiency_of_an_ideal_solar_cell_0.5_μm_thick_by_direct_absorption_percent": 14.3}, "structure": {"cell": {"a": 4.924, "c": 9.961}, "sites": [["Cs", "1a", 0, 0, 0], ["Li", "2d", "1/3", "2/3", 0.2743], ["Ac", "1b", 0, 0, 0.5], ["Bi", "2d", "1/3", "2/3", 0.7039]], "relaxed_in": "r²SCAN+rVV10", "starting_structure": "a calculated one from the Alexandria database"}, "ground_state": {"method": "r²SCAN+rVV10", "program": "dft", "energy_above_hull_meV_per_atom": 0, "magnetic_order": "none"}, "notes_on_the_results": {"notes": ["Every transition is moved up by 0.08 eV, which without the coupling would make the least direct gap 1.22 eV, as in HSE06. The coupling narrows r²SCAN's least direct gap by 0.56 eV, to 0.58 eV, which the shift makes 0.66 eV. It narrows r²SCAN's band gap by 0.54 eV, and the same change turns the 1.11 eV in HSE06 into 0.57 eV.", "Some polarisation reaches 1 per μm at 0.83 eV, and at 1.18 eV all of them do, a spread of 0.34 eV. By axis, it is first reached at 1.18 eV across c and 0.83 eV along c.", "Up to 8 eV, the mean ε₂, smoothed by 0.1 eV, has peaks of 10 at 1.7 eV, 8.7 at 2.8 eV and 9.1 at 4.2 eV.", "Light of 589 nm lies above the direct gap, so the index there is the real part of a complex one, which we haven't tested and which can change fast with the wavelength. The mean index doesn't rise from 656 nm to 486, where it is 3.17 and 2.83, so it has no Abbe number.", "Sunlight (AM1.5G) offers 63.7 mA/cm² above the band gap of 0.57 eV, of which a film 500 nm thick on a mirror, with no reflection at its front, absorbs 51.8 by direct transitions. With only the radiative loss of a perfect absorber with that gap, a film's efficiency would be 14.3%.", "Without the coupling, by the same functional and shift, absorption would reach 1 per μm at 1.41 eV, which is 0.30 eV above its band gap of 1.11 eV; the spread between polarisations would be 0.23 eV; at 589 nm the absorption would be 43 per μm and the index 4.01; a film's efficiency would be 24.9%."]}, "run_times": {"this_property": ["r²SCAN single point, 2 runs (6 atoms): 9 s (243 k-points) and 10 s (75 k-points) on 4 vCPUs (Intel Xeon).", "r²SCAN single point with band energies, 2 runs (6 atoms, 75 k-points): 12 s (bands at 21 k-points) and 16 s (bands at 69 k-points) on 4 vCPUs (Intel Xeon).", "HSE06 single point (6 atoms, 72 k-points): 9 s on 16 vCPUs (AMD EPYC).", "r²SCAN+SOC single point with band energies (6 atoms, 75 k-points, with a search for the band edges over many further k-points): 95 s on 16 vCPUs (Intel Xeon).", "r²SCAN+SOC ground state and band symmetries (6 atoms, 144 k-points): 33 s on 16 vCPUs (Intel Xeon).", "r²SCAN+SOC single point with independent-particle optics (6 atoms, 300 k-points, 8,100-point k-mesh for the optics, 98 empty bands): 21 min on 32 vCPUs (Intel Xeon).", "r²SCAN single point with independent-particle optics (6 atoms, 300 k-points, 8,100-point k-mesh for the optics, 49 empty bands): 2.9 min on 16 vCPUs (Intel Xeon).", "r²SCAN single point with independent-particle optics (6 atoms, 108 k-points, 49 empty bands, k·p interpolation between the k-points): 7.8 min on 4 vCPUs (Intel Xeon).", "Together these used 13 vCPU-hours."]}}